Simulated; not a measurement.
{"formula": "K2SiSeS2", "space_group": "C2/m", "property": "electric field gradients and quadrupole couplings", "method": {"name": "r²SCAN+rVV10", "program": "dft", "known_error": "In our tests on 74 crystals, 83 quadrupole couplings of various elements lay typically 10% from the measured ones, and within 25% four times in five, though small ones can be far off."}, "notes": ["The gradients are for atoms at rest. Vzz is the tensor's principal value of largest size. A coupling is the size of eQVzz/h, for the isotope's tabulated quadrupole moment Q (Stone, IAEA, INDC(NDS)-0833, 2021). A site's number counts its element's sites in the structure's order.", "The remaining notes are on the crystal's structure and ground state.", "The gap in r²SCAN+rVV10 is typically 20 to 30% too narrow, by our tests."], "values": {"sites": {"K1": {"Vzz_1e21_V_per_m2": 1.42, "asymmetry": 0.05, "Vzz_axis": "at 56° to its shortest bond (to S)", "isotope": "39K", "quadrupole_coupling_size_MHz": 2.08, "highest_NQR_line_MHz": 1.04}, "K2": {"Vzz_1e21_V_per_m2": 1.15, "asymmetry": 0.54, "Vzz_axis": "at 68° to its shortest bond (to S)", "isotope": "39K", "quadrupole_coupling_size_MHz": 1.68, "highest_NQR_line_MHz": 0.879}, "Si": {"Vzz_1e21_V_per_m2": -3.32, "asymmetry": 0.71}, "Se": {"Vzz_1e21_V_per_m2": 30.0, "asymmetry": 0.07}, "S1": {"Vzz_1e21_V_per_m2": -11.9, "asymmetry": 0.53, "isotope": "33S", "quadrupole_coupling_size_MHz": 20.0, "highest_NQR_line_MHz": 10.5}, "S2": {"Vzz_1e21_V_per_m2": 11.6, "asymmetry": 0.19, "isotope": "33S", "quadrupole_coupling_size_MHz": 19.5, "highest_NQR_line_MHz": 9.78}}}, "structure": {"cell": {"a": 12.984, "b": 6.672, "c": 9.38, "beta": 125.49}, "sites": [["K", "4i", 0.079, 0, 0.3668], ["K", "4i", 0.2978, 0, 0.1752], ["Si", "4i", 0.3818, 0, 0.8201], ["Se", "4i", 0.3892, 0, 0.5897], ["S", "4g", 0, 0.2564, 0], ["S", "4i", 0.2058, 0, 0.7765]], "relaxed_in": "r²SCAN+rVV10", "starting_structure": "a calculated one from the Open Quantum Materials Database"}, "ground_state": {"method": "r²SCAN+rVV10", "program": "dft", "energy_above_hull_meV_per_atom": 0, "magnetic_order": "none"}, "run_times": {"this_property": ["r²SCAN+rVV10 single point with electric field gradients (12 atoms, 120 k-points): 12 s on 16 vCPUs (Intel Xeon)."]}}